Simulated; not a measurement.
{"formula": "MgPd8Au2", "space_group": "C2/m", "property": "Bader charges", "method": {"name": "r²SCAN, with Bader's analysis of the density", "program": "our DFT code", "known_error": "In our tests on over 100 crystals, our DFT code's and VASP's mean charges of an element differed by 0.01 e in the median, and by about 0.3 e at most, in perchlorates, where our DFT code's match a calculation with all the electrons."}, "notes": ["Sites are numbered by element in the order of the structure's list, and are given only where an element's atoms differ by 0.05 e or more.", "A Bader charge is not an oxidation state: in a salt it's usually smaller, and in an alloy it also counts how the atoms share the space.", "Our own script averages the atoms' charges, and gives any maximum of the density on a bond between two like atoms of a non-metal or metalloid to those atoms.", "Electrons between the atoms, as in an electride, count as an atom's unless the density has a maximum there.", "The values leave out spin–orbit coupling."], "caution": "The crystal's structure or ground state is in some doubt; see the notes after the results.", "structure": {"cell": {"a": 14.227, "b": 3.954, "c": 6.284, "beta": 105.85}, "sites": [["Mg", "2a", 0, 0, 0], ["Pd", "4i", 0.0884, 0, 0.4492], ["Pd", "4i", 0.1795, 0, 0.9096], ["Pd", "4i", 0.3665, 0, 0.824], ["Pd", "4i", 0.4558, 0, 0.2721], ["Au", "4i", 0.2742, 0, 0.361]], "relaxed_in": "r²SCAN", "starting_structure": "a calculated one from the Alexandria database"}, "values": {"mean_charges_e": {"Mg": 1.62, "Pd": -0.17, "Au": -0.14}, "charges_of_unlike_sites_e": {"Pd1": -0.11, "Pd2": -0.11, "Pd3": -0.23, "Pd4": -0.23}, "mean_basin_volumes_Å3": {"Mg": 5.3, "Pd": 16.3, "Au": 17.2}}, "ground_state": {"method": "r²SCAN", "program": "our DFT code", "energy_above_hull_meV_per_atom": 12, "magnetic_order": "ferromagnetic", "kind_of_order_is_decided_in_this_method": false}, "notes_on_the_results": {"notes": ["The remaining notes are on the crystal's structure and ground state.", "The magnetic order is undecided, since the lowest states are too close to rank with confidence. DFT often gives a metal weak moments that the real one lacks, so this one's may not be real."]}, "run_times": {"this_property": ["Our DFT code, r²SCAN single point with Bader charges (11 atoms, 600 k-points, spin-polarised): 84 s on 16 vCPUs (AMD EPYC)."]}}